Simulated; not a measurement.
{"formula": "Ca3RhC4", "space_group": "C2/m", "property": "orbital make-up of the electronic states", "method": {"name": "r²SCAN, with Löwdin's projections of the states", "program": "our DFT code", "known_error": "In our tests on 61 crystals, our DFT code and VASP agreed within 0.05 eV on a centre and 1 point on a share nine times in ten, but another choice of orbitals often changes a share by 10 to 60% of itself, and typically moves a centre by 0.1 eV, or by 0.3 for an early metal's d and 0.7 for a metal's p."}, "notes": ["Our DFT code projects the states on free atoms' orbitals, made orthogonal by Löwdin's method, and our own script averages over energy, so counts and shares are approximate.", "A shell's centre is the mean energy of the middle 80% of its filled states, over all its element's atoms, and its marks are the means around their 10% and 90% points. Its count includes its share of the bonds, so a formally empty shell has one too.", "Energies are from the Fermi level, and states are counted down to −12 eV, or −17 for C 2p. A shell may have gaps between its marks, so its centre is a mean and needn't be a level. Weight in a distant band can pull a mark far out, and the centre too.", "Densities of states are of both spins, and are converged to about 5%, except beside narrow peaks and in dips. Those at the Fermi level are averaged over about 0.1 eV, so beside a steep edge they take in its tail.", "The rest of the states lies in shells that aren't named, such as most elements' outer s, or in no orbital, as between the atoms. Most metals' empty p shells aren't projected on, so their neighbours' counts and shares take in part of that weight.", "The empty d shell of Ca is projected on for the shares, and not for the counts.", "The d shell of Ca is wide enough to take in part of the neighbours' states, so its weight at the Fermi level can be too high."], "structure": {"cell": {"a": 17.018, "b": 3.747, "c": 4.047, "beta": 96.2}, "sites": [["Ca", "2a", 0, 0, 0], ["Ca", "4i", 0.176, 0, 0.7249], ["Rh", "2d", 0, 0.5, 0.5], ["C", "4i", 0.324, 0, 0.7595], ["C", "4i", 0.3953, 0, 0.6803]], "relaxed_in": "r²SCAN", "starting_structure": "a calculated one from the Open Quantum Materials Database"}, "values": {"filled_shells": {"Rh 4d": {"electrons_per_atom": 8.6, "centre_eV": -2.58, "lower_mark_eV": -5.6, "upper_mark_eV": -1.7}, "C 2p": {"electrons_per_atom": 3.4, "centre_eV": -5.02, "lower_mark_eV": -9.9, "upper_mark_eV": -2.4}}, "states_at_the_fermi_level_per_eV_per_atom": 0.2, "mean_states_per_eV_per_atom_in_ranges_from_the_fermi_level": {"−1.5 to 0 eV": 0.12, "−0.3 to 0 eV": 0.23, "0 to 0.3 eV": 0.19, "0 to 1.5 eV": 0.29}, "shares_at_the_fermi_level_percent": {"Ca 3d": 42, "C 2p": 35, "Rh 4d": 9, "the rest": 14}, "states_at_the_fermi_level_per_eV_per_atom_of_its_element": {"Ca 3d": 0.22, "Rh 4d": 0.14, "C 2p": 0.14}}, "ground_state": {"method": "r²SCAN", "program": "our DFT code", "energy_above_hull_meV_per_atom": 24, "magnetic_order": "none"}, "notes_on_the_results": {"notes": ["Within 1.5 eV of the Fermi level the density of states, per eV and atom and averaged over about 0.1 eV, is highest (0.43) at +0.85 eV. Within 1.5 eV of the Fermi level it is lowest (0.009) at −0.85 eV."]}, "run_times": {"this_property": ["Our DFT code, r²SCAN single point with density of states, 2 runs (8 atoms, 900 k-points, 5,184-point k-mesh for the density of states): 39 to 44 s each on 16 vCPUs (AMD EPYC).", "Of these, the runs added for the analysis of the shells (methods run: r²SCAN) used 12 vCPU-minutes.", "Of these, the runs added for the analysis of the Fermi level (methods run: r²SCAN) used 10 vCPU-minutes.", "A calculation may also rest on runs that weren't added for it."]}}